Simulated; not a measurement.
{"formula": "ThOS", "space_group": "P4/nmm", "property": "the gap and the moments in a hybrid functional", "method": {"name": "a hybrid functional, starting from the crystal as relaxed in r²SCAN", "program": "dft", "settings": {"hybrid": "r2SCANh"}, "run_in": "r²SCANh", "as_run": ["The DFT code calculated the crystal as relaxed in r²SCAN, with no atom moved, in r²SCANh, which has 10% exact exchange at every range, with the rest of exchange and correlation from r²SCAN."], "in_general": "Bands and any moments are made self-consistent in the hybrid from the ground state's magnetic order, with atoms held and without spin–orbit coupling. The less a crystal screens, the more exact exchange it needs. In our tests against 125 nonmagnetic solids' measured gaps, HSE06 was mostly nearer where PBE0 gave under 5 eV, which averaged 0.5 too wide. PBE0 was nearer above. Beyond 6.5 eV both fell short. The DFT code gives the levels and the moments, and our own scripts find the band edges among them."}, "notes": ["The DFT code calculated the crystal as relaxed in r²SCAN, with no atom moved, in r²SCANh, which has 10% exact exchange at every range, with the rest of exchange and correlation from r²SCAN."], "values": {"band_gap_by_r²SCANh_in_eV": 2.14}, "structure": {"origin_choice": 2, "cell": {"a": 3.977, "c": 6.772}, "sites": [["Th", "2c", 0.25, 0.25, 0.1995], ["O", "2a", 0.75, 0.25, 0], ["S", "2c", 0.25, 0.25, 0.6393]], "relaxed_in": "r²SCAN", "starting_structure": "a measured one from the Crystallography Open Database"}, "notes_on_the_results": {"notes": ["Band gap (r²SCANh): 2.14 eV, direct, at Γ. r²SCAN's own gap is 1.53 eV, and direct."]}, "run_times": {"this_calculation": ["r²SCANh single point (6 atoms, 108 k-points): 10 s on 16 vCPUs (AMD EPYC)."]}}